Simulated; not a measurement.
{"formula": "MgSiO3", "space_group": "R-3", "property": "point defect", "of": {"defect": "O vacancy"}, "method": {"name": "DD-RSH-CAM supercell at one k-point, with the atoms held where r²SCAN left them after a search in PBEsol, and corrected for its size", "program": "VASP 6.6.1, with our DFT code for the band gap and the permittivities, and pydefect 0.10.1 for the correction", "known_error": "Seven anion vacancies' levels were 0.2 eV from measured ones on average."}, "notes": ["Charges from +2 to −2 were calculated, in a supercell of 80 atoms whose images lie 9.5 Å apart. There, at one mean-value k-point, away from Γ, VASP relaxed 13 defect structures with PBEsol, and then, with r²SCAN, the best at each charge that the defect held. A relaxation stops, often at its first step in the second functional, once it is predicted to gain under 4 meV more in the first or 8 meV in the second, and that gain is counted. One that runs out of steps may have up to 50 meV left. The size correction (after Kumagai and Oba) uses a static permittivity of 9.2 to 9.3 by axis.", "The remaining notes are on the crystal's structure and ground state.", "The gap in r²SCAN is typically 20 to 30% too narrow, by our tests."], "caution": "Some of these results are doubtful; see the notes after them.", "structure": {"cell": {"a": 4.731, "c": 13.562}, "sites": [["Mg", "6c", 0, 0, 0.1404], ["Si", "6c", 0, 0, 0.3422], ["O", "18f", 0.0113, 0.3807, 0.9264]], "relaxed_in": "r²SCAN", "starting_structure": "a calculated one from the Materials Project"}, "values": {"host_band_gap_eV": 10.2, "stable_charges": [2, 1, 0, -1, -2], "transition_levels": [{"charges": "+2/+1", "above_valence_band_eV": 5.54, "below_conduction_band_eV": 4.66}, {"charges": "+1/0", "above_valence_band_eV": 5.77, "below_conduction_band_eV": 4.44}, {"charges": "0/-1", "above_valence_band_eV": 9.02, "below_conduction_band_eV": 1.18}, {"charges": "-1/-2", "above_valence_band_eV": 9.29, "below_conduction_band_eV": 0.92}]}, "ground_state": {"method": "r²SCAN", "program": "our DFT code", "energy_above_hull_meV_per_atom": 109, "magnetic_order": "none"}, "notes_on_the_results": {"notes": ["VASP then ran DD-RSH-CAM on five of the defect's structures and on the perfect cell, with the atoms held. Those are the states that were stable in r²SCAN or might become so, and the hybrid hasn't tested any other charge. The valence-band top is the perfect cell's highest level, moved by r²SCAN's step from its k-point to the true top, and the gap of 10.2 eV is DD-RSH-CAM's by our DFT code. DD-RSH-CAM's share of exact exchange falls from 100% at short range to 33% at long range, which is the inverse of the crystal's electronic permittivity, and is half way between at 0.3 Å.", "As the Fermi level rises through the gap, the defect's charge goes from +2 to +1, then 0, then −1, then −2. (+2/+1) lies 5.54 eV above the valence-band top and 4.66 eV below the conduction-band bottom. (+1/0) lies 5.77 eV above the valence-band top and 4.44 eV below the conduction-band bottom. (0/−1) lies 9.02 eV above the valence-band top and 1.18 eV below the conduction-band bottom. (−1/−2) lies 9.29 eV above the valence-band top and 0.92 eV below the conduction-band bottom.", "Counting from the valence-band top, the study from r²SCAN's energies, in HSE06's gap of 8.1 eV, has (+2/+1) at 3.88 eV; (+1/0) at 4.21 eV; (0/−1) at 7.57 eV; (−1/−2) at 8.00 eV. That puts (+2/+1) 4.25 eV, (+1/0) 3.92 eV, (0/−1) 0.57 eV and (−1/−2) 0.14 eV below HSE06's conduction-band bottom.", "At a charge of +2, its 2 nearest Si (at first 1.76 to 1.83 Å away) move about 0.25 Å outwards, and its nearest Mg (at first 1.99 Å away) moves about 0.25 Å outwards. At a charge of +1, with one unpaired electron and 54% of the atoms' spin on three O and one Si, its 2 nearest Si (at first 1.76 to 1.83 Å away) move about 0.1 Å outwards, and its nearest Mg (at first 1.99 Å away) moves by under 0.05 Å on average. At a charge of 0, its 2 nearest Si (at first 1.76 to 1.83 Å away) move about 0.05 Å inwards, and its nearest Mg (at first 1.99 Å away) moves about 0.15 Å inwards. At a charge of −1, with one unpaired electron and 54% of the atoms' spin on two Si, its 2 nearest Si (at first 1.76 to 1.83 Å away) move about 0.05 Å inwards, and its nearest Mg (at first 1.99 Å away) moves about 0.4 Å inwards. At a charge of −2, its 2 nearest Si (at first 1.76 to 1.83 Å away) move about 0.1 Å inwards, and its nearest Mg (at first 1.99 Å away) moves about 0.55 Å inwards.", "At a charge of +1, DD-RSH-CAM leaves a force of 0.7 eV/Å, net of any in the perfect cell, on an atom, so that state might gain up to some tenths of an eV by relaxing.", "The charge +1 is stable by only 0.11 eV, which is within this method's error, so it may not be stable at all. In our tests on nine oxides of Zn, Cd or main-group metals, DD-RSH-CAM's gap was always wider than the measured one, by 0.7 eV on average. So this gap may be too wide, and levels may lie nearer one edge or both than is given.", "The remaining notes are on the crystal's structure and ground state.", "The crystal lies 109 meV per atom above another structure of this formula, a measured one (COD 1548551) in space group P2_1/c."]}, "run_times": {"this_property": ["Our DFT code, r²SCAN DFPT permittivity and Born charges with their ground state (10 atoms, 100 k-points, further k-points of its own for the field's response): 3 s on 16 vCPUs (AMD EPYC).", "Our DFT code, RPA@r²SCAN dielectric matrix at one q-point with its ground state (10 atoms, 9 k-points, 786 empty bands, 150 eV screening cutoff): 12 s on 4 vCPUs (Intel Xeon).", "Our DFT code, DD-RSH-CAM single point (10 atoms, 4×4×4 k-mesh): 8 s on 16 vCPUs (AMD EPYC).", "Our DFT code, DD-RSH-CAM's screened stand-in single point with band energies (10 atoms, 4×4×4 k-mesh, bands at 1 k-point): 11 s on 16 vCPUs (AMD EPYC).", "Our DFT code, r²SCAN single point (10 atoms, 100 k-points): 5 s on 4 vCPUs (AMD EPYC).", "Our DFT code, HSE06 single point with band energies (10 atoms, 4×4×4 k-mesh, bands at 1 k-point): 11 s on 16 vCPUs (AMD EPYC).", "Our DFT code, r²SCAN single point with band energies (10 atoms, 6×6×6 k-mesh, bands at 4 k-points): 7 s on 4 vCPUs (AMD EPYC).", "Our DFT code, r²SCAN DFPT Γ-point phonons, permittivity and Born charges with their ground state (10 atoms, 100 k-points, further k-points of its own for the field's response): 11 s on 16 vCPUs (AMD EPYC).", "pydefect, finite-size charge corrections, 18 runs: 2 to 3 s each on 4 vCPUs, summing to 40 s.", "Its runs, timed or not, include those on the perfect crystal, and the semilocal search for the defect's structures."]}}